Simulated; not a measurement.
{"formula": "Ca5In2Sb", "space_group": "I4/mcm", "property": "relaxed structure and formation energy", "method": {"name": "r²SCAN", "program": "dft", "known_error": "On alloys and other crystals with few anions or none in our tests, it missed measured formation enthalpies by 0.05 eV per atom and volumes by 1.5% on average. Its competing phases and elements may have used any of our builds. Put on one zero, their energies agreed within 0.13 meV per atom in nine of ten, but about one magnetic run in fifty ended in another state."}, "notes": ["A learned potential took the relaxation's first steps, and DFT finished it. No distortion of lower symmetry was looked for, except any that an order of spins or orbitals brings, so the crystal may be unstable against one.", "The values with spin–orbit coupling rest on a further run, with no atom moved and the spins started along c. All the others leave it out.", "The hull is built from a list of measured and predicted phases of these elements, in the same method. Most of those were relaxed by a learned potential and then loosely by DFT, which in a few left the potential's cell as it was.", "The states at the Fermi level are averaged over about 0.1 eV.", "A label such as Ca1 counts that element's sites, in the structure's order.", "The formation energy is relative to fcc Ca, tetragonal In and rhombohedral Sb.", "Our list of phases has no other structure of this formula, so none was compared."], "caution": "Some of these results are doubtful; see the notes after them.", "structure": {"cell": {"a": 8.382, "c": 14.459}, "sites": [["Ca", "4c", 0, 0, 0], ["Ca", "16l", 0.1705, 0.6705, 0.1443], ["In", "8h", 0.3769, 0.8769, 0], ["Sb", "4a", 0, 0, 0.25]], "relaxed_in": "r²SCAN", "before_relaxation": {"source": "a calculated one from the Alexandria database", "space_group": "I4/mcm", "cell": {"a": 8.388, "c": 14.498}, "sites": [["Ca", "4c", 0, 0, 0], ["Ca", "16l", 0.1689, 0.6689, 0.1465], ["In", "8h", 0.3752, 0.8752, 0], ["Sb", "4a", 0, 0, 0.25]]}}, "values": {"formation_energy_eV_per_atom": -0.67, "energy_above_hull_meV_per_atom": 59, "cohesive_energy_eV_per_atom": 2.89, "band_gap_eV": 0.0, "states_at_fermi_level_per_eV_per_atom": 0.68, "unenhanced_sommerfeld_coefficient_mJ_per_K2_per_mol_of_atoms": 1.6, "density_g_per_cm3": 3.61, "volume_Å3_per_atom": 31.74, "magnetic_order": "ferromagnetic", "kind_of_order_is_decided_in_this_method": true, "net_moment_μB_per_formula_unit": 0.58, "formation_energy_with_spin_orbit_eV_per_atom": -0.674, "band_gap_with_spin_orbit_eV": 0.0, "states_at_fermi_level_with_spin_orbit_per_eV_per_atom": 0.71, "dimensions_of_bonding": 3, "is_polar": false, "nearest_neighbours_Å": {"In–In": 2.92, "Ca–In": 3.22, "Ca–Sb": 3.46}, "neighbours": {"Ca1": "4 In at 3.32 Å, 2 Sb at 3.61 Å and 8 Ca at 3.74 Å", "Ca2": "3 In (1 at 3.22 and 2 at 3.25 Å), 2 Sb at 3.46 Å and 4 Ca (1 at 3.59, 2 at 3.74 and 1 at 4.04 Å)", "In": "1 In at 2.92 Å and 8 Ca (2 at 3.22, 4 at 3.25 and 2 at 3.32 Å)", "Sb": "10 Ca (8 at 3.46 and 2 at 3.61 Å)"}, "lowest_mixture_of_other_formulas": [{"formula": "Ca2In", "space_group": "Pnma", "share_of_atoms": 0.5, "formation_energy_eV_per_atom": -0.468, "structure_is_from": "the Materials Project"}, {"formula": "Ca5Sb3", "space_group": "Pnma", "share_of_atoms": 0.333, "formation_energy_eV_per_atom": -1.194, "structure_is_from": "the Materials Project"}, {"formula": "CaIn", "space_group": "I4/mmm", "share_of_atoms": 0.167, "formation_energy_eV_per_atom": -0.586, "structure_is_from": "the Materials Project"}], "energy_above_that_mixture_meV_per_atom": 59}, "notes_on_the_results": {"notes": ["DFT often gives a metal weak moments that the real one lacks, so this one's may not be real."]}, "run_times": {"relaxation_and_ground_state": ["The learned potential PET-MAD, first guess at the structure, which DFT may not use (16 atoms): 7 s on 4 vCPUs (AMD EPYC).", "r²SCAN single point, 6 runs (16 atoms): from 11 s (75 k-points, light settings) to 79 s (75 k-points, spin-polarised, light settings) on 4 vCPUs (Intel Xeon), summing to 4.0 min.", "r²SCAN single point, 6 runs (16 atoms): from 9 s (200 k-points) to 83 s (75 k-points, spin-polarised, light settings) on 16 vCPUs (Intel Xeon), summing to 3.4 min.", "r²SCAN relaxation, 2 runs (16 atoms, 75 k-points): 10 s (4 steps) and 36 s (spin-polarised, 5 steps) on 16 vCPUs (Intel Xeon).", "r²SCAN single point with band energies (16 atoms, 200 k-points, bands at 61 k-points, spin-polarised): 45 s on 16 vCPUs (Intel Xeon).", "r²SCAN single point with density of states (16 atoms, 75 k-points, 600-point k-mesh for the density of states, spin-polarised): 27 s on 16 vCPUs (Intel Xeon).", "r²SCAN+SOC single point with density of states (16 atoms, 75 k-points, 600-point k-mesh for the density of states): 2.3 min on 16 vCPUs (Intel Xeon).", "Together these used 2.3 vCPU-hours."]}}